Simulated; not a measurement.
{"formula": "Cu2HgSiTe3S", "space_group": "Cm", "property": "point defect", "of": {"defect": "Te on S's site"}, "method": {"name": "HSE06 supercell at one k-point, with the atoms held where r²SCAN+rVV10 left them after a search in PBEsol, and corrected for its size", "program": "VASP 6.6.1, with our DFT code for the band gap and the permittivities, and pydefect 0.10.1 for the correction"}, "notes": ["An electron that might trap itself beside it wasn't sought. Only the nearest neighbours are listed, so longer bonds may be left out.", "The remaining notes are on the crystal's structure and ground state.", "r²SCAN+rVV10 puts Cu's and Ag's filled d levels too high, so such a compound's gap is typically 0.6 to 1.1 eV too narrow, and can close."], "caution": "Some of these results are doubtful; see the notes after them.", "structure": {"cell": {"a": 8.411, "b": 8.466, "c": 7.002, "beta": 125.91}, "sites": [["Cu", "4b", 0, 0.2233, 0], ["Hg", "2a", 0.5018, 0, 0.4775], ["Si", "2a", 0.0093, 0, 0.455], ["Te", "2a", 0.6353, 0, 0.1895], ["Te", "4b", 0.1296, 0.2261, 0.7465], ["S", "2a", 0.0992, 0, 0.2227]], "relaxed_in": "r²SCAN+rVV10", "starting_structure": "a calculated one from the Open Quantum Materials Database"}, "values": {"host_band_gap_eV": 0.79, "stable_charges": [0], "transition_levels": []}, "ground_state": {"method": "r²SCAN+rVV10", "program": "our DFT code", "energy_above_hull_meV_per_atom": 45, "magnetic_order": "none"}, "notes_on_the_results": {"notes": ["Charges from +2 to −2 were calculated, in a supercell of 48 atoms whose images lie 11.0 Å apart. There, at one mean-value k-point, away from Γ, VASP relaxed 15 defect structures with PBEsol, and then, with r²SCAN+rVV10, the best at each charge that the defect held. A relaxation stops, often at its first step in the second functional, once it is predicted to gain under 4 meV more in the first or 8 meV in the second, and that gain is counted. One that runs out of steps may have up to 50 meV left. The size correction (after Kumagai and Oba) uses a static permittivity of 12.1 to 16.6 by axis, from our DFT code's perturbation theory with r²SCAN. That functional gives this crystal a direct gap of only 0.38 eV, so the permittivity is a rough one, from a coarse k-mesh that avoids the points of high symmetry.", "VASP then ran HSE06 on one of the defect's structures and on the perfect cell, with the atoms held. Those are the states that were stable in r²SCAN or might become so, and the hybrid hasn't tested any other charge. The valence-band top is the perfect cell's highest level, moved by r²SCAN's step from its k-point to the true top, and the gap of 0.8 eV is HSE06's by our DFT code. These values leave out spin–orbit coupling, which narrows the ground state's gap by 0.06 eV.", "The defect is neutral at every Fermi level, with no level found in the gap. No positive state was found to be stable in the gap. No negative state was found to be stable in the gap.", "Counting from the valence-band top, the study from r²SCAN+rVV10's energies, in the same gap, has no level in the gap.", "At a charge of 0, it has 2 Cu at 2.52 Å, 1 Si at 2.52 Å and 1 Hg at 2.79 Å, where S had 1 Si at 2.16 Å, 2 Cu at 2.27 Å and 1 Hg at 2.75 Å."], "on_the_method": {"known_error": "This sort of defect wasn't checked systematically, but donors' levels deeper than 0.1 eV were 0.3 eV from measured ones on average, and anion vacancies' 0.5 eV."}}, "run_times": {"this_property": ["Our DFT code, r²SCAN single point, 2 runs (8 atoms): 10 s (48 k-points) and 29 s (200 k-points) on 4 vCPUs (AMD EPYC).", "Our DFT code, r²SCAN single point with band energies (8 atoms, 120 k-points, bands at 172 k-points): 16 s on 16 vCPUs (AMD EPYC).", "Our DFT code, r²SCAN single point with band energies (8 atoms, 120 k-points, bands at 10 k-points): 18 s on 4 vCPUs (AMD EPYC).", "Our DFT code, HSE06 single point with band energies, 2 runs (8 atoms, 75 k-points): 2.0 min (bands at 2 k-points) and 2.6 min (bands at 5 k-points) on 16 vCPUs (AMD EPYC).", "Our DFT code, HSE06 single point (8 atoms, 75 k-points): 38 s on 16 vCPUs (AMD EPYC).", "Our DFT code, r²SCAN single point with band energies (8 atoms, 100 k-points, bands at 4 k-points): 21 s on 4 vCPUs (Intel Xeon Platinum 8488C).", "Our DFT code, r²SCAN DFPT permittivity and Born charges with their ground state (8 atoms, 45 k-points): 9.5 min on 4 vCPUs (Intel Xeon 6975P-C).", "Our DFT code, r²SCAN DFPT Γ-point phonons with their ground state (8 atoms, 45 k-points): 36 min on 4 vCPUs (AMD EPYC 9R45).", "pydefect, finite-size charge corrections, 12 runs: 2 to 3 s each on 4 vCPUs (AMD EPYC), summing to 32 s.", "Its runs, timed or not, include those on the perfect crystal, and the semilocal search for the defect's structures."]}}